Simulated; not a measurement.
{"formula": "CdMnGa4S8", "space_group": "P-4", "property": "Bader charges", "method": {"name": "r²SCAN, with Bader's analysis of the density", "program": "our DFT code", "known_error": "In our tests on over 100 crystals, our DFT code's and VASP's mean charges of an element differed by 0.01 e in the median, and by about 0.3 e at most, in perchlorates, where our DFT code's match a calculation with all the electrons."}, "notes": ["Sites are numbered by element in the order of the structure's list, and are given only where an element's atoms differ by 0.05 e or more.", "A Bader charge is not an oxidation state: in a salt it's usually smaller, and in an alloy it also counts how the atoms share the space.", "Our own script averages the atoms' charges, and gives any maximum of the density on a bond between two like atoms of a non-metal or metalloid to those atoms.", "The remaining notes are on the crystal's structure and ground state.", "r²SCAN can choose the wrong magnetic order, or give one to a crystal that really has none."], "caution": "The crystal's structure or ground state is in some doubt; see the notes after the results.", "structure": {"cell": {"a": 5.527, "c": 10.248}, "sites": [["Cd", "1a", 0, 0, 0], ["Mn", "1d", 0.5, 0.5, 0.5], ["Ga", "1b", 0, 0, 0.5], ["Ga", "1c", 0.5, 0.5, 0], ["Ga", "2g", 0, 0.5, 0.2524], ["S", "4h", 0.2359, 0.2412, 0.3707], ["S", "4h", 0.2695, 0.2684, 0.863]], "relaxed_in": "r²SCAN", "starting_structure": "a calculated one, made by putting other elements into a structure from the Materials Project or the Crystallography Open Database and relaxing it with the learned potential PET-OMat"}, "values": {"mean_charges_e": {"Cd": 0.94, "Mn": 1.25, "Ga": 1.32, "S": -0.93}, "charges_of_unlike_sites_e": {"S1": -0.97, "S2": -0.9}, "mean_basin_volumes_Å3": {"Cd": 19.8, "Mn": 14.3, "Ga": 12.5, "S": 28.6}}, "ground_state": {"method": "r²SCAN", "program": "our DFT code", "energy_above_hull_meV_per_atom": 1, "magnetic_order": "antiferromagnetic"}, "notes_on_the_results": {"notes": ["The remaining notes are on the crystal's structure and ground state.", "Without a U, the gap in r²SCAN of a compound with moments on an open d shell can be several times too narrow."]}, "run_times": {"this_property": ["Our DFT code, r²SCAN single point with Bader charges (28 atoms, 64 k-points, spin-polarised): 2.9 min on 16 vCPUs (Intel Xeon)."]}}